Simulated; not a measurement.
{"formula": "K4V2O5S2", "space_group": "C2/m", "property": "relaxed structure and formation energy", "method": {"name": "r²SCAN", "program": "dft", "known_error": "On oxides and halides in our tests, it missed measured formation enthalpies by 0.07 eV per atom and volumes by 1% on average. Its competing phases and elements may have used any of our builds. Put on one zero, their energies agreed within 0.13 meV per atom in nine of ten, but about one magnetic run in fifty ended in another state."}, "notes": ["A learned potential took the relaxation's first steps, and DFT finished it. No distortion of lower symmetry was looked for, except any that an order of spins or orbitals brings, so the crystal may be unstable against one.", "The hull is built from a list of measured and predicted phases of these elements, in the same method. Most of those were relaxed by a learned potential and then loosely by DFT, which in a few left the potential's cell as it was.", "In our tests the cohesive energies of 22 transition metals missed by 0.4 eV per atom on average, and a compound carries its elements' errors in proportion.", "A label such as K1 counts that element's sites, in the structure's order.", "The formation energy is relative to bcc K, bcc V, O₂ molecules and orthorhombic S₈.", "Our list of phases has no other structure of this formula, so none was compared.", "The gap in r²SCAN is typically 20 to 30% too narrow, by our tests."], "values": {"formation_energy_eV_per_atom": -2.154, "energy_above_hull_meV_per_atom": 10, "cohesive_energy_eV_per_atom": 4.68, "band_gap_eV": 1.98, "gap_is_direct": false, "least_direct_gap_eV": 2.13, "density_g_per_cm3": 2.48, "volume_Å3_per_atom": 20.75, "magnetic_order": "none", "dimensions_of_bonding": 3, "is_polar": false, "nearest_neighbours_Å": {"V–O": 1.66, "V–S": 2.17, "K–O": 2.66}, "neighbours": {"K1": "6 O (4 at 3.00 and 2 at 3.08 Å) and 2 S at 3.11 Å [KO₆S₂ hexagonal bipyramid]", "K2": "4 O at 2.66 Å and 2 S at 3.16 Å [KO₄S₂ octahedron, angles 80 to 100°]", "K3": "4 O (2 at 2.87 and 2 at 2.97 Å) and 3 S (2 at 3.31 and 1 at 3.44 Å)", "V": "3 O (2 at 1.66 and 1 at 1.80 Å) and 1 S at 2.17 Å [VO₃S tetrahedron]", "O1": "2 V at 1.80 Å (180° apart) and 2 K at 3.08 Å", "O2": "1 V at 1.66 Å and 4 K at 2.66 to 3.00 Å", "S": "1 V at 2.17 Å and 5 K at 3.11 to 3.44 Å"}, "shortest_distances_of_other_pairs_Å": {"K–V": 3.46, "V–V": 3.6, "K–K": 3.73}, "lowest_mixture_of_other_formulas": [{"formula": "K3VO2S2", "space_group": "P2_1/c", "share_of_atoms": 0.606, "formation_energy_eV_per_atom": -1.925, "structure_is_from": "the Materials Project"}, {"formula": "K2V3O8", "space_group": "P4bm", "share_of_atoms": 0.235, "formation_energy_eV_per_atom": -2.586, "structure_is_from": "the Materials Project"}, {"formula": "K5V3O10", "space_group": "P4_12_12", "share_of_atoms": 0.142, "formation_energy_eV_per_atom": -2.498, "structure_is_from": "the Materials Project"}, {"formula": "K2SO4", "space_group": "Pnma", "share_of_atoms": 0.016, "formation_energy_eV_per_atom": -2.047, "structure_is_from": "the Materials Project"}], "energy_above_that_mixture_meV_per_atom": 10}, "structure": {"cell": {"a": 12.017, "b": 6.153, "c": 7.562, "beta": 105.25}, "sites": [["K", "2a", 0, 0, 0], ["K", "2c", 0, 0, 0.5], ["K", "4i", 0.2951, 0, 0.3183], ["V", "4i", 0.3841, 0, 0.7928], ["O", "2b", 0, 0.5, 0], ["O", "8j", 0.1049, 0.278, 0.3273], ["S", "4i", 0.2157, 0, 0.8463]], "relaxed_in": "r²SCAN", "before_relaxation": {"source": "a calculated one, made by putting other elements into a structure from the Materials Project or the Crystallography Open Database and relaxing it with the learned potential PET-OMat", "space_group": "C2/m", "cell": {"a": 12.185, "b": 6.249, "c": 7.77, "beta": 105.23}, "sites": [["K", "2a", 0, 0, 0], ["K", "2c", 0, 0, 0.5], ["K", "4i", 0.2933, 0, 0.3199], ["V", "4i", 0.3848, 0, 0.7933], ["O", "2b", 0, 0.5, 0], ["O", "8j", 0.1039, 0.2765, 0.3258], ["S", "4i", 0.2165, 0, 0.8444]]}}, "notes_on_the_results": {"notes": ["Through its 3 O and 1 S, V shares a corner with 1 V (V–O–V 180°). That count leaves out K.", "No moments survive from a start with parallel spins.", "The band gap is indirect, from the zone-boundary point k = (0, 0, 0.5) to the zone-boundary point k = (1, 0, 0). The least direct gap lies at the zone-boundary point k = (1, 0, 0). Here k is in the reciprocal axes of the conventional cell."]}, "run_times": {"relaxation_and_ground_state": ["r²SCAN single point, 2 runs (13 atoms): 25 s (144 k-points) and 29 s (36 k-points, spin-polarised) on 4 vCPUs (Intel Xeon).", "r²SCAN relaxation (13 atoms, 36 k-points, 6 steps): 8 s on 16 vCPUs (Intel Xeon).", "r²SCAN single point with band energies (13 atoms, 36 k-points, bands at 107 k-points): 8 s on 16 vCPUs (Intel Xeon).", "r²SCAN single point with band energies, 2 runs (13 atoms, 36 k-points): 16 s (bands at 11 k-points) and 26 s (bands at 33 k-points) on 4 vCPUs (Intel Xeon).", "Together these used 11 vCPU-minutes."]}}